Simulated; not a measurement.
{"formula": "Zn3BeSe4", "space_group": "P-43m", "property": "point defect", "of": {"defect": "Ni on Zn's site"}, "method": {"name": "r²SCAN supercell at one k-point, searched from several starting structures in PBEsol, corrected for its size, and set against HSE06's band edges", "program": "VASP 6.6.1, with our DFT code for the band edges and the permittivity, and pydefect 0.10.1 for the correction", "known_error": "Twenty-nine levels of Ti to Cu, nearly all in tetrahedral semiconductors, were 0.2 eV from measured ones on average, but both in gaps of over 3.5 eV were 0.8 too high; formation energies were 0.5 eV off for Schottky and Frenkel pairs, nearly all in halides, and a like calculation of neutral oxygen vacancies was 0.8 eV off."}, "notes": ["Where Ni has a partly filled d or f shell, its levels are less sure, since r²SCAN misplaces such a shell.", "The remaining notes are on the crystal's structure and ground state.", "The gap in r²SCAN is typically 20 to 30% too narrow, by our tests."], "caution": "Some of these results are doubtful; see the notes after them.", "values": {"host_band_gap_eV": 2.99, "stable_charges": [1, 0, -1], "transition_levels": [{"charges": "+1/0", "above_valence_band_eV": 0.15, "below_conduction_band_eV": 2.84}, {"charges": "0/-1", "above_valence_band_eV": 1.88, "below_conduction_band_eV": 1.11}], "formation_energy_with_fermi_level_at_valence_band_top_eV": {"+2": 1.18, "+1": 0.29, "0": 0.44, "-1": 2.32, "-2": 5.72}, "formation_energy_with_fermi_level_in_mid_gap_eV": 0.44, "growth_for_these_energies": {"favours_the_defect": "most", "chemical_potentials_from_elements_at_0_K_eV": {"Ni": 0.0, "Zn": -1.01}, "in_equilibrium_with": ["the phases into which the crystal would decompose, in its place", "solid ZnSe from the Materials Project", "solid NiSe from the Materials Project"]}, "unpaired_electrons": {"+1": 3, "0": 2, "-1": 1}, "capture_of_a_carrier": {"charge_before": -1, "captures": "hole", "zero_phonon_line_eV": 1.88, "relaxation_energy_eV": 0.25, "mean_phonon_energy_meV": 31, "huang_rhys_factor": 8.1, "classical_barrier_to_nonradiative_capture_eV": 2.65, "emission_peak_if_radiative_eV": 1.63, "emission_width_at_300_K_eV": 0.28}}, "structure": {"cell": {"a": 5.54}, "sites": [["Zn", "3c", 0, 0.5, 0.5], ["Be", "1a", 0, 0, 0], ["Se", "4e", 0.2367, 0.2367, 0.2367]], "relaxed_in": "r²SCAN", "starting_structure": "a calculated one, made by putting other elements into a structure from the Materials Project or the Crystallography Open Database and relaxing it with the learned potential PET-OMat"}, "ground_state": {"method": "r²SCAN", "program": "our DFT code", "energy_above_hull_meV_per_atom": 17, "magnetic_order": "none"}, "notes_on_the_results": {"notes": ["Charges from +4 to −2 were calculated, in a supercell of 48 atoms whose images lie 9.6 Å apart. There, at one mean-value k-point, away from Γ, VASP relaxed 31 defect structures with PBEsol, and then, with r²SCAN, the best at each charge that the defect held. A relaxation stops, often at its first step in the second functional, once it is predicted to gain under 4 meV more in the first or 8 meV in the second, and that gain is counted. One that runs out of steps may have up to 50 meV left. The size correction (after Kumagai and Oba) uses a static permittivity of 9.0.", "Aligned by the mean electrostatic potential, HSE06's valence-band top lies 0.33 eV below r²SCAN's, and its conduction-band bottom 0.18 eV above r²SCAN's, whose gap is 2.48 eV with the supercell's settings. Unless it is said below, a deep level stays put while those edges move, so its depth changes by that edge's shift.", "At a charge of 0, with two unpaired electrons and 81% of the atoms' spin on one Ni, it has 4 Se at 2.39 to 2.44 Å, where Zn had 4 Se at 2.44 Å. At a charge of −1, with one unpaired electron and 91% of the atoms' spin on one Ni, it has 4 Se at 2.40 Å, where Zn had 4 Se at 2.44 Å. At a charge of +1, with three unpaired electrons and 61% of the atoms' spin on one Ni, it has 4 Se at 2.37 Å, where Zn had 4 Se at 2.44 Å.", "These energies put the crystal 17 meV per atom above its competing phases of other formulas, which is within the functional's error, so it is taken as level with them, which narrows the chemical potentials' range or fixes them.", "At a charge of −1 the defect can capture a hole from the valence-band top, which frees 1.88 eV. The atoms then move, by 2.4 amu^½ Å in mass-weighted distance, and give 0.25 eV to phonons, so the emission peaks at 1.63 eV. Of that relaxation, 0.10 eV is the correction for the cell's size, mostly for the ions' polarisation beyond it. The motion and its forces are only those within the cell. By the forces that set off that motion, the phonons' mean energy is 31 meV, and so the Huang–Rhys factor is 8.1. That makes the band 0.21 eV wide at half its height in the cold, and 0.28 eV at 300 K. The two states' parabolas cross 2.6 eV up, which is the classical barrier to capture without light. Any error in HSE06's gap passes into these energies. Stiff modes rule the phonons' mean energy, so the Huang–Rhys factor is a lower bound. This isn't the light of a transition within Ni's own d or f shells, which wasn't calculated. In our tests in GaN, this method's emission peaks were 0.15 to 0.9 eV too low.", "With the Fermi level at the valence-band top, the formation energy is 3.45 eV at a charge of +4. By these runs that charge is never stable, and in a larger cell the defect may not keep it.", "With the Fermi level less than 0.67 eV below the conduction-band bottom its energy is below zero, so it would form until it had pushed the Fermi level back.", "At a charge of +2, where it isn't stable, the last carriers may be the band's own, which only so small a cell holds near the defect. The level (+1/0) lies inside r²SCAN's own valence band, and would leave the gap if it moved with that edge to HSE06's. An electron that might trap itself beside it wasn't sought. Only the nearest neighbours are listed, so longer bonds may be left out. HSE06 often makes so wide a gap too narrow, by a few tenths of an eV or, in the widest, by over 2 eV, so levels may lie further from one edge or both than is given, and one just inside the true gap may be missed. The edges' error also passes into the formation energies of charged states, and of those with a shallow or localised carrier."]}, "run_times": {"this_property": ["Our DFT code, r²SCAN single point (8 atoms, 54 k-points): 6 s on 4 vCPUs (AMD EPYC).", "Our DFT code, HSE06 single point (8 atoms, 54 k-points): 13 s on 16 vCPUs (AMD EPYC).", "Our DFT code, r²SCAN single point with band energies (8 atoms, 108 k-points, bands at 4 k-points): 8 s on 4 vCPUs (AMD EPYC).", "Our DFT code, r²SCAN DFPT Γ-point phonons, permittivity and Born charges with their ground state (8 atoms, 5×5×5 k-mesh, further k-points of its own for the field's response): 22 s on 16 vCPUs (AMD EPYC).", "pydefect, finite-size charge corrections, 36 runs: 2 to 4 s each on 4 vCPUs (AMD EPYC), summing to 1.9 min.", "Its runs, timed or not, include those on the perfect crystal, and any on an element, but not those behind its hull of competing phases."]}}